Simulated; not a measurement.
{"material": "amorphous In₃₉Sn₃₉Ge₂₂ oxide", "nominal_atomic_percent": {"Ge": 7.84, "In": 13.9, "O": 64.35, "Sn": 13.9}, "how_its_cells_were_made": "The learned potential PET-MAD-S 1.6 cooled 6 melts of about 101 atoms (starting temperature 3300 to 3900 K) at 73 to 86 K/ps, with its pressure corrected to DFT's, to 45% of their starting temperature, and then to 300 K in a few ps. VASP, in r²SCAN+rVV10 without spin, then relaxed each glass's atoms and volume at 0 K. Springs kept the hot anions from pairing. So fast a quench leaves more disorder than a real glass has, and the composition may really crystallise or unmix.", "cells": 6, "density": {"method": "The volume that VASP's r²SCAN+rVV10 gave after the learned potential's quench.", "known_error": "It was 4% from the measured density (root mean square) in 45 oxide glasses and dense films.", "g_per_cm3": 6.24}, "thermal_conductivity": {"method": "Calculated by the harmonic theory of Allen and Feldman, in r²SCAN+rVV10 without spin, by our plane-wave PAW DFT code. That relaxed each cell's atoms again at its volume, to 0.003 eV/Å, and found its force constants by perturbation theory, at 500 eV and Γ. They were interpolated to 4×4×4 wavevectors, with the long-ranged forces of the Born charges. A mode's diffusivity sums its couplings to the others by the heat flux, and we gave that sum's delta function a Gaussian's standard deviation of 1 to 1.1 meV, which is four spacings of the lower half of the modes. The modes have Bose–Einstein statistics, and the structure is frozen at every temperature. Anharmonicity, the long free paths of sound waves, any electrons' heat and a film's interfaces are left out.", "known_error": "It usually reads low, and it failed its check on films. For about 55 bulk oxide glasses at room temperature, it gave a median 0.8 of the measured value, and 0.65 to 1.1 for eight in ten. About a quarter of those were measured as diffusivities, which we multiplied by our own heat capacities. For 19 oxide and nitride films the median was 0.8 too, but that range was 0.5 to 1.6, and it predicted the changes between one laboratory's films no better than assuming none. In–Zn and In–Ga–Zn oxides read 0.45 to 0.75, and no oxide of Hf or Zr could be checked. Other temperatures are nearly unchecked, and the cold values can be much lower still, as Si₃N₄'s was at 100 K.", "numerical_tests": "In tests on three to fourteen oxide cells each, other k-points, a higher cutoff or HSE06 moved the value at 300 K by under 2%. Twice the atoms moved Al₂O₃'s by 2%, and SiO₂'s by −1 ± 8%. VASP's force constants, with our own sum, agreed within 3% in two cells.", "at_300_k_w_per_m_k": 0.742, "its_standard_error_over_the_cells": 0.02, "by_cell_at_300_k_w_per_m_k": {"1": 0.713, "2": 0.705, "3": 0.702, "4": 0.774, "5": 0.774, "6": 0.784}, "thermal_diffusivity_at_300_k_mm2_per_s": 0.306, "by_temperature_w_per_m_k": {"100 K": 0.415, "150 K": 0.546, "200 K": 0.636, "250 K": 0.698, "300 K": 0.742, "400 K": 0.796, "500 K": 0.825, "600 K": 0.843}}, "minimum_thermal_conductivity": {"method": "Cahill and Pohl's formula, for comparison, with the speeds of sound from Voigt's averages of VASP's r²SCAN+rVV10 elastic constants. For those a learned potential proposed how the ions follow a strain.", "known_error": "For about 75 oxides and nitrides, the value at 300 K was a median 1.0 times the measured one, and 0.7 to 1.6 for eight in ten. Such cells' Young's moduli average about a fifth under the measured ones, so the speeds are probably a tenth low.", "longitudinal_and_transverse_speeds_km_per_s": [5.14, 2.64], "at_300_k_w_per_m_k": 0.94, "at_high_temperature_w_per_m_k": 1.1}, "thermodynamics": {"method": "Our harmonic sums over the same r²SCAN+rVV10 modes of our DFT code, at constant volume.", "known_error": "They weren't checked against measurements. They leave out anharmonicity, expansion, the glass transition and the configurational entropy.", "heat_capacity_j_per_g_k": {"100 K": 0.166, "150 K": 0.246, "200 K": 0.307, "250 K": 0.354, "300 K": 0.388, "400 K": 0.433, "500 K": 0.458, "600 K": 0.474}, "vibrational_entropy_at_300_k_j_per_k_and_mole_of_atoms": 20.1, "zero_point_energy_mev_per_atom": 68.5}, "vibrations": {"method": "Our sums over the same harmonic r²SCAN+rVV10 modes and Allen–Feldman diffusivities of our DFT code, with the cells pooled. A participation ratio is 1 where all atoms share a mode's energy equally.", "known_error": "They weren't checked against measurements. In four cells of various glasses, VASP's wavenumbers agreed within about 5 cm⁻¹ (root mean square). So small a cell describes the lowest band poorly, and overstates a localised mode's participation ratio.", "columns": ["per cent of the modes", "their mean diffusivity in mm²/s", "per cent of the conductivity at 300 K", "their mean participation ratio at Γ", "per cent of the infrared intensity at Γ, by the Born charges of every cell"], "by_wavenumber_per_cm": {"0 to 50": [1.5, 0.917, 6.1, 0.16, 0.2], "50 to 100": [7.8, 0.497, 16.6, 0.26, 1.0], "100 to 150": [10.3, 0.423, 18.3, 0.31, 2.0], "150 to 200": [9.8, 0.367, 14.8, 0.39, 4.1], "200 to 250": [9.4, 0.293, 10.8, 0.4, 5.7], "250 to 300": [7.9, 0.237, 7.0, 0.38, 7.4], "300 to 350": [6.4, 0.193, 4.4, 0.31, 7.2], "350 to 400": [5.5, 0.194, 3.6, 0.26, 9.2], "400 to 450": [5.6, 0.21, 3.6, 0.25, 10.2], "450 to 500": [6.4, 0.235, 4.3, 0.26, 11.4], "500 to 550": [5.7, 0.232, 3.5, 0.24, 10.2], "550 to 600": [4.9, 0.216, 2.5, 0.2, 7.5], "600 to 650": [4.1, 0.178, 1.6, 0.16, 5.1], "650 to 700": [4.1, 0.155, 1.2, 0.15, 6.1], "700 to 750": [4.2, 0.138, 1.0, 0.12, 5.3], "750 to 800": [3.3, 0.088, 0.4, 0.08, 3.4], "800 to 850": [1.8, 0.063, 0.2, 0.05, 2.0], "850 to 900": [1.1, 0.039, 0.0, 0.03, 1.8], "900 to 950": [0.2, 0.013, 0.0, 0.02, 0.2]}}, "dielectric_response": {"method": "Perturbation theory in r²SCAN+rVV10 by our DFT code, on a shifted 2×2×2 mesh, with the ions' part from the harmonic modes at Γ. One soft mode can dominate that part in a cell, so these are medians over every cell.", "known_error": "These weren't themselves checked against measurements. In 356 oxide cells both constants were a median 2% above those of a method in VASP, whose static constant erred by about 25% against measured oxides. That one was 1.6 to 1.8 times too high for five of nine films with much La or Zr, and only 0.4 to 0.6 of the four highest measured constants, those of Nb₂O₅, SrTa₂O₆, LaLuO₃ and a bismuth borate.", "electronic_dielectric_constant": 4.09, "static_dielectric_constant": 13.8, "mean_born_charges_e": {"Ge": 3.59, "In": 3.36, "O": -2.04, "Sn": 4.07}}, "run_times": ["r²SCAN+rVV10 relaxation, perturbation theory with a field and Allen–Feldman sums in our DFT code, 6 runs (101 atoms): 629 to 784 s each on 16 vCPUs (AMD EPYC)."]}